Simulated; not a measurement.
{"formula": "BaZr2As2O", "space_group": "P4/mmm", "property": "plasma frequency and Fermi velocity", "method": {"name": "r²SCAN", "program": "The DFT code and BoltzTraP2 26.3.1", "known_error": "In our tests on 28 metals, its plasma frequencies missed the measured ones by 13% in the median and were mostly too high, most of all in the magnets Fe and FeSn, at 1.7 and 2.6 times the measured."}, "notes": ["BoltzTraP2 interpolated the bands from 147 irreducible k-points. The sums over the Fermi surface are at 300 K, without spin–orbit coupling. The plasma frequency is Drude's, unscreened. All electrons are taken to have one mean free path λ, which isn't calculated. Correlations that make electrons heavier are left out."], "structure": {"cell": {"a": 4.304, "c": 7.486}, "sites": [["Ba", "1a", 0, 0, 0], ["Zr", "2e", 0, 0.5, 0.5], ["As", "2h", 0.5, 0.5, 0.25], ["O", "1b", 0, 0, 0.5]], "relaxed_in": "r²SCAN", "starting_structure": "a calculated one from the Alexandria database"}, "values": {"plasma_frequency_eV": 3.31, "rms_fermi_velocity_1e5_m_per_s": 4.94, "resistivity_times_mean_free_path_1e-16_ohm_m2": 23.5, "lowest_plasma_frequency_eV": 2.53, "highest_plasma_frequency_eV": 3.63, "resistivity_times_mean_free_path_along_best_axis_1e-16_ohm_m2": 19.4, "resistivity_times_mean_free_path_along_worst_axis_1e-16_ohm_m2": 40.9}, "ground_state": {"method": "r²SCAN", "program": "dft", "energy_above_hull_meV_per_atom": 100, "magnetic_order": "none"}, "notes_on_the_results": {"notes": ["The plasma frequency is 3.63 eV in the ab plane and 2.53 along c, with a root mean square of 3.31. On their own k-mesh, these sums have 0.40 states per eV and atom at the Fermi level.", "The resistivity times λ is 19.4 × 10⁻¹⁶ Ω m² in the ab plane and 40.9 along c, with a harmonic mean of 23.5."]}, "run_times": {"this_property": ["r²SCAN single point with band energies, 2 runs (6 atoms, 384 k-points): 19 s (bands at 147 k-points) and 21 s (bands at 65 k-points) on 4 vCPUs (Intel Xeon).", "r²SCAN single point with band energies (6 atoms, 384 k-points, bands at 320 k-points): 6 s on 16 vCPUs (AMD EPYC).", "BoltzTraP2, band interpolation and Boltzmann transport, 2 runs (6 atoms, 3 bands): 3 s (65 irreducible k-points) and 3 s (147 irreducible k-points) on 4 vCPUs (Intel Xeon).", "Together these used 4.7 vCPU-minutes."]}}